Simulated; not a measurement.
{"formula": "Yb2NpO6", "space_group": "P4_2/mnm", "property": "orbital make-up of the electronic states", "method": {"name": "r²SCAN+U (U = 1 eV on Np), with Löwdin's projections of the states", "program": "dft", "known_error": "We haven't tested it with a U on an f shell, and without a U another choice of orbitals often changes a share by 10 to 60% of itself, and typically moves a centre by 0.1 eV, or by 0.3 for an early metal's d and 0.7 for a metal's p."}, "notes": ["The DFT code projects the states on free atoms' orbitals, made orthogonal by Löwdin's method, and our own script averages over energy, so counts and shares are approximate.", "A shell's centre is the mean energy of the middle 80% of its filled states, over all its element's atoms, and its marks are the means around their 10% and 90% points. Its count includes its share of the bonds, so a formally empty shell has one too.", "What a shell has below the lowest energy that is counted, as in the 2s bands of N, O and F, is left out, so its count can be short.", "Energies are from the valence-band top, and states are counted down to −12 eV. A shell may have gaps between its marks, so its centre is a mean and needn't be a level. Weight in a distant band can pull a mark far out, and the centre too.", "The U lowers the filled states of the shell that it acts on and raises the empty ones, so these figures depend on its size.", "In reality the 5f states of Np are much changed by spin–orbit coupling and by correlation, which are left out, so their figures are only a rough guide.", "The shares of the highest filled and the lowest empty state are means over any states that are degenerate with them. Those within 0.3 eV can differ, since a flatter band nearby can outweigh that state.", "The rest of the states lies in shells that aren't named, such as most elements' outer s, or in no orbital, as between the atoms. Most metals' empty p shells aren't projected on, so their neighbours' counts and shares take in part of that weight.", "The d shells of Yb and Np are wide enough to take in part of the neighbours' states, so their weight in the filled states can be too high.", "These states are calculated without spin–orbit coupling, which would split Yb 4f.", "The remaining notes are on the crystal's structure and ground state.", "r²SCAN binds trivalent Yb too weakly, by about 0.6 eV for each Yb atom beyond its usual error, and divalent YbCl₂ by 0.4, in our tests against measurement. It also puts Yb's filled 4f levels too high, which narrows the gap of a compound of divalent Yb or closes it.", "The ground state's moments on neptunium are the spins alone, without the orbital moments that spin–orbit coupling brings. The real moments on neptunium, and their order, may be quite different, or they may vanish.", "Beside the open 4f shell of trivalent Ce, Eu or Yb, the gap in r²SCAN+U usually opens at the 4f levels, and was 4 to 8 times too narrow in our tests on five oxides.", "With spin–orbit coupling a gap in r²SCAN+U is usually too narrow, so it needn't be nearer the real one than the gap without.", "r²SCAN+U can choose the wrong magnetic order, or give one to a crystal that really has none."], "caution": "The crystal's structure or ground state is in some doubt; see the notes after the results.", "structure": {"cell": {"a": 5.001, "c": 10.181}, "sites": [["Yb", "4e", 0, 0, 0.3342], ["Np", "2a", 0, 0, 0], ["O", "4f", 0.2953, 0.2953, 0], ["O", "8j", 0.3143, 0.3143, 0.3431]], "relaxed_in": "r²SCAN+U (U = 1 eV on Np)", "starting_structure": "a guess, made by putting other elements into another crystal's structure, and relaxing or resizing it with learned potentials"}, "values": {"filled_shells": {"Yb 5d": {"electrons_per_atom": 1.1, "centre_eV": -2.86, "lower_mark_eV": -4.0, "upper_mark_eV": -1.3}, "Yb 4f": {"electrons_per_atom": 13.0, "centre_eV": -1.24, "lower_mark_eV": -2.4, "upper_mark_eV": -0.3}, "Np 6d": {"electrons_per_atom": 1.6, "centre_eV": -3.5, "lower_mark_eV": -4.2, "upper_mark_eV": -2.1}, "Np 5f": {"electrons_per_atom": 3.5, "centre_eV": -1.64, "lower_mark_eV": -3.1, "upper_mark_eV": -0.4}, "O 2p": {"electrons_per_atom": 4.7, "centre_eV": -2.32, "lower_mark_eV": -3.9, "upper_mark_eV": -0.7}}, "shares_within_0.3_eV_of_the_valence_band_top_percent": {"Yb 4f": 82, "O 2p": 13, "Np 5f": 3, "the rest": 1}, "shares_within_0.3_eV_of_the_conduction_band_bottom_percent": {"Yb 4f": 89, "O 2p": 8, "Np 5f": 2, "the rest": 1}, "shares_of_the_highest_filled_state_percent": {"Yb 4f": 70, "O 2p": 24, "Np 5f": 1, "Yb 5d": 1, "Np 6d": 1, "the rest": 3}, "shares_of_the_lowest_empty_state_percent": {"Yb 4f": 92, "O 2p": 6, "Np 6d": 1, "Yb 5d": 1}, "other_spins_edge_below_the_valence_band_top_eV": 0.31, "other_spins_edge_above_the_conduction_band_bottom_eV": 1.6, "top_and_bottom_have_opposite_spins": false}, "ground_state": {"method": "r²SCAN+U", "program": "dft", "energy_above_hull_meV_per_atom": 6, "magnetic_order": "ferrimagnetic", "kind_of_order_is_decided_in_this_method": false}, "notes_on_the_results": {"notes": ["The remaining notes are on the crystal's structure and ground state.", "The magnetic order is undecided, since the lowest states are too close to rank with confidence.", "The gap depends on the order: in r²SCAN+U and on the same k-points, another state, with opposed spins and no net moment, has a gap that is 0.07 eV wider.", "The electrons with a U may settle in several states, and this is the lowest that a search found in this cell."]}, "run_times": {"this_property": ["r²SCAN+U single point with density of states, 2 runs (18 atoms, 726-point k-mesh for the density of states, spin-polarised): 72 s (108 k-points) and 78 s (256 k-points) on 16 vCPUs (AMD EPYC)."]}}